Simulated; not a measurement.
{"property": "XPS core-level shifts at a defect", "host": "tetragonal SrTiO₃", "formula": "SrTiO3", "space_group": "I4/mcm", "defect": "a vacancy of O next to a vacancy of Sr", "symbol": "v_O–v_Sr(0)", "charge": 0, "series": ["Core-level shifts of the host's atoms around native defects in tetragonal SrTiO₃"], "method": "Every value is calculated by DFT, and not measured, in the plane-wave PAW program VASP 6.6.1. The cell has 130 sites, on a lattice from r²SCAN in our DFT code, with one mean-value k-point, a cutoff of 410 eV and the PAW files O, Sr_sv and Ti_sv. The start is the lowest state of this charge in an earlier search of many sites, shapes and spins, in r²SCAN and HSE06. Its relaxation is in the meta-GGA r²SCAN, as a closed shell. That state's bonds, charges and core levels are used to choose at most three atoms, within 5.5 Å of the defect. On that structure, r²SCAN, the screened hybrid HSE06 and the GGA PBEsol give each one's binding energy as the difference of two total energies (ΔSCF), without and with a whole core hole. Its electron leaves the cell, the valence electrons relax, and the atoms and the other core electrons are held. The hole has no spin, and there is no spin–orbit coupling. Such an energy holds a constant of the PAW file, so only its shift is given, from a reference in the same supercell. Our own code aligns each cell with the perfect one by its far atoms' core levels, and takes out the potential of a charged defect's images, as Kumagai and Oba's point charges (Phys. Rev. B 89, 195205) in the crystal's calculated static permittivity. Bader charges are from critic2, with the smooth valence density summed in the whole density's basins, so they can differ from all-electron ones. The warm-ups start from neutral atoms' density, which in a charged cell draws a harmless warning from VASP's mixer (BRMIX).", "definitions": "A positive shift is to a higher binding energy. It's that between two peaks of one sample, with one Fermi level, in the limit of few defects. A defect that moves the Fermi level also moves all the peaks together, which isn't counted. A charged defect's own potential is counted, with no screening by free carriers or by a nearby defect of the other sign. The initial-state part is from the Kohn–Sham core level in the ground state, and the screening part is the rest, which is negative where the electrons screen the hole better than at the reference. The final state is the one that an SCF with a closed shell reached, and there are no satellites, widths or intensities. Few atoms lie beside a dilute defect, so a shift doesn't show that its peak could be seen. A small v is a vacancy.", "lab_check": "This method missed its lab check, whose mark was a mean miss of 25%. On 36 shifts of a host's atom with one or two known bonds changed, r²SCAN's mean miss was 0.63 eV, or 56% of the measured shifts' mean size (59% in HSE06 and 52% in PBEsol). Of the 34 that were measured at 0.3 eV or more, it gave 33 the right sign and 1 almost no shift, but it gave the smaller shift of Si–H in silicon the wrong sign. All are lines of O, C, Si, Ge or As, so no metal's line was checked, and none was measured at a lone defect in a bulk crystal. They are of the same bond at a surface, at an interface or in a film, where its strain, screening and charge differ. Our shift was too large in 13 of the 14 where our defect was charged (mostly O–H), and too small in 15 of the 22 where it was neutral. On 6 shifts between two forms of a guest, mostly in heavily doped or implanted samples, r²SCAN's mean miss was 2.55 eV (89%), with every sign right. Most of that miss is from two shifts in SiO₂ between forms of opposite charge, which it made about 2.5 times too large.", "known_error": "In our tests in r²SCAN, a cell about twice as large moved 35 shifts at 16 charged defects by a mean 0.02 eV (1.5% of their mean size) and at most 0.08, and 12 shifts at 6 neutral ones by a mean 0.04 eV (6%) and at most 0.15, at a deep defect in silicon. A cutoff of 600 eV with harder PAW files for the light elements moved 20 shifts by a mean 0.01 eV (0.7%). Like atoms' core levels in the perfect cells differ by up to 0.04 eV, and mostly by under 0.01, so a shift of under 0.1 eV means little. Searching 61 defects again, with three times the random moves, found a lower state at 7 of their 183 stable charges (4%).", "lines": [{"line": "O 1s", "atom": "O10", "which": "the O whose bonds the defect changes most, or one of several such, which is on or near a site of its own, 2.8 Å from the nearest part of the defect", "neighbours_in_r²SCAN": "2 Ti at 1.91 to 1.96 Å and 3 Sr at 2.74 to 2.81 Å", "Bader_charge_in_r²SCAN_e": -1.27, "against": "the line of O on the same kind of site in the perfect crystal", "shift_eV": {"r²SCAN": 0.15, "HSE06": 0.16, "PBEsol": 0.14}, "shift_from_the_mean_line_of_all_its_sites_eV": {"r²SCAN": 0.16, "HSE06": 0.16, "PBEsol": 0.14}, "agreement_between_methods": "The three methods agree on the sign. They span 0.02 eV, or 13% of their mean size.", "parts_in_r²SCAN_eV": {"initial_state": 0.19, "screening": -0.04}, "alignment_and_images_included_in_r²SCAN_eV": -0.16, "reference_sites_in_r²SCAN": [{"share": 0.67, "neighbours": "2 Ti at 1.96 Å and 4 Sr at 2.67 to 2.85 Å", "Bader_charge_e": -1.31, "shift_from_the_mean_eV": 0.0}, {"is_this_atom's": true, "share": 0.33, "neighbours": "2 Ti at 1.96 Å and 4 Sr at 2.76 Å", "Bader_charge_e": -1.31, "shift_from_the_mean_eV": 0.01}], "shift_in_r²SCAN_in_a_cell_of_270_sites_eV": 0.14}, {"line": "Ti 2p", "atom": "Ti2", "which": "the Ti whose bonds the defect changes most, or one of several such, which is on or near a site of its own, 2.1 Å from the nearest part of the defect", "neighbours_in_r²SCAN": "5 O at 1.78 to 1.97 Å", "Bader_charge_in_r²SCAN_e": 2.2, "against": "the line of Ti in the perfect crystal", "shift_eV": {"r²SCAN": -0.24, "HSE06": -0.32, "PBEsol": -0.22}, "agreement_between_methods": "The three methods agree on the sign. They span 0.10 eV, or 38% of their mean size.", "parts_in_r²SCAN_eV": {"initial_state": -0.35, "screening": 0.11}, "alignment_and_images_included_in_r²SCAN_eV": -0.16, "reference_sites_in_r²SCAN": [{"neighbours": "6 O at 1.96 Å", "Bader_charge_e": 2.29}], "shift_in_r²SCAN_in_a_cell_of_270_sites_eV": -0.2}, {"line": "Sr 3d", "atom": "Sr9", "which": "the Sr whose bonds the defect changes most, or one of several such, which is on or near a site of its own, 2.8 Å from the nearest part of the defect", "neighbours_in_r²SCAN": "11 O at 2.60 to 2.92 Å", "Bader_charge_in_r²SCAN_e": 1.62, "against": "the line of Sr in the perfect crystal", "shift_eV": {"r²SCAN": -0.09, "HSE06": -0.09, "PBEsol": -0.08}, "agreement_between_methods": "The three methods agree that it's within 0.1 eV of zero. They span 0.01 eV.", "parts_in_r²SCAN_eV": {"initial_state": -0.09, "screening": 0.0}, "alignment_and_images_included_in_r²SCAN_eV": -0.16, "reference_sites_in_r²SCAN": [{"neighbours": "12 O at 2.67 to 2.85 Å", "Bader_charge_e": 1.63}], "shift_in_r²SCAN_in_a_cell_of_270_sites_eV": -0.05}], "structure_in_r²SCAN": {"shape": "A 12-fold site of Sr is empty. A 6-fold site of O is empty. The two empty sites are 2.67 Å apart. The empty site of O is of kind 1 of 2, which has 2 Ti at 1.96 Å and 4 Sr at 2.67 to 2.85 Å in the perfect crystal.", "largest_force_eV_per_Å": 0.02, "triplet_above_the_closed_shell_at_this_structure_and_k_point_eV": 2.62, "nearest_and_most_shifted_atoms": {"columns": "atom, x, y and z (Å from the defect's middle), Bader charge (e), and initial-state shift (eV; O 1s, Sr 3d and Ti 2p) from its own site in the perfect crystal, or for one of the defect's own atoms from its reference", "rows": ["Ti1 -0.772 -2.250 -1.013 +2.20 -0.33", "Ti2 2.259 0.769 -1.015 +2.20 -0.35", "O3 -0.442 -1.885 -2.846 -1.32 +0.02", "O4 1.908 0.460 -2.859 -1.32 +0.02", "O5 3.258 -0.860 -0.944 -1.33 +0.05", "O6 0.866 -3.270 -0.959 -1.32 +0.08", "O7 0.778 2.037 -1.011 -1.27 +0.17", "O8 -2.051 -0.789 -1.002 -1.27 +0.18", "Sr9 -0.691 0.696 -2.979 +1.62 -0.09", "O10 -0.653 -2.169 0.942 -1.27 +0.19", "O11 2.170 0.679 0.952 -1.27 +0.18", "O12 -3.443 0.721 0.992 -1.25 +0.09", "O13 -0.703 3.452 0.993 -1.25 +0.08", "O14 -2.035 -0.728 3.000 -1.26 +0.07", "O15 0.724 2.031 3.013 -1.25 +0.06", "O16 0.805 -0.811 2.951 -1.25 +0.16", "Sr17 2.161 -2.143 -2.993 +1.62 -0.29", "O18 -1.943 -3.583 -1.149 -1.24 +0.71", "O19 3.582 1.949 -1.147 -1.24 +0.69", "O20 -2.061 -3.416 -4.665 -1.29 +0.20"]}, "primitive_cell_Å": ["-5.5178 0.0000 0.0000", "0.0000 -5.5178 0.0000", "2.7589 2.7589 3.9129"], "supercell_matrix": [[-2, 1, 0], [-1, -1, 1], [2, 1, 3]], "nearest_image_Å": 12.3}, "run_times": ["r²SCAN relaxation in VASP, with core levels and a triplet's single point (128 atoms): 989 s on 16 vCPUs (Intel Xeon).", "r²SCAN relaxation of the perfect cell in VASP, with core levels and Bader charges (130 atoms): 259 s on 16 vCPUs (AMD EPYC).", "r²SCAN single point in VASP, and its Bader charges in critic2, 2 runs (128 to 130 atoms): 231 to 336 s each on 16 vCPUs (AMD EPYC).", "r²SCAN single points without a core hole and with each, in VASP, from a semilocal warm-up, 4 runs (128 to 130 atoms): 279 to 1,560 s each on 16 vCPUs (AMD EPYC).", "HSE06 single point without a core hole, in VASP, from a semilocal warm-up, 2 runs (128 to 130 atoms): 887 to 1,361 s each on 16 vCPUs (AMD EPYC).", "HSE06 single point with a core hole, in VASP, from a semilocal warm-up, 7 runs (128 to 130 atoms): 826 to 1,790 s each on 16 vCPUs (AMD EPYC).", "PBEsol single points without a core hole and with each, in VASP, from a semilocal warm-up, 4 runs (128 to 130 atoms): 173 to 684 s each on 16 vCPUs (AMD EPYC).", "PBEsol single point without a core hole, in VASP, from a semilocal warm-up (130 atoms): 203 s on 16 vCPUs (AMD EPYC).", "r²SCAN relaxation in VASP, with core levels and a triplet's single point (268 atoms): 4,179 s on 32 vCPUs (AMD EPYC).", "r²SCAN relaxation of the perfect cell in VASP, with core levels (270 atoms): 1,145 s on 32 vCPUs (AMD EPYC).", "r²SCAN single points without a core hole and with each, in VASP, from a semilocal warm-up, 4 runs (268 to 270 atoms): 1,060 to 4,819 s each on 32 vCPUs (AMD EPYC, Intel Xeon)."]}